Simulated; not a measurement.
{"formula": "Cu3InO6", "space_group": "Cmmm", "property": "effective masses", "method": {"name": "r²SCAN without spin–orbit coupling or phonons, as the bare bands' conductivity masses, averaged over each edge's carriers at 300 K", "program": "The DFT code and BoltzTraP2 26.3.1", "known_error": "We have no test on magnets, whose masses depend strongly on the functional."}, "notes": ["A carrier's mass is the harmonic mean over directions.", "The distance to the next band is the least at one k-point, among the states within 0.1 eV of the edge.", "Spin–orbit coupling on its heavy atoms can change the masses markedly.", "The moments are held in their order, which a real crystal may have lost at 300 K. Another order, even of nearly the same energy, can halve or double a heavy mass.", "The remaining notes are on the crystal's structure and ground state.", "r²SCAN can choose the wrong magnetic order, or give one to a crystal that really has none."], "caution": "Some of these results are doubtful; see the notes after them.", "structure": {"cell": {"a": 6.859, "b": 9.628, "c": 3.141}, "sites": [["Cu", "2a", 0, 0, 0], ["Cu", "4f", 0.25, 0.25, 0.5], ["In", "2b", 0.5, 0, 0], ["O", "4j", 0, 0.3475, 0.5], ["O", "8p", 0.1938, 0.1276, 0]], "relaxed_in": "r²SCAN", "starting_structure": "a calculated one from the Alexandria database"}, "values": {"electron_mass_mₑ": 2.3, "electron_masses_by_direction_mₑ": {"along c": 1.1, "along b": 4.3, "along a": 6.2}, "electron_density_of_states_mass_mₑ": 7.7, "effective_density_of_conduction_states_at_300_K_per_cm3": 5.3e+20, "distance_to_the_next_conduction_band_of_its_spin_eV": 0.0, "hole_mass_mₑ": 2.1, "hole_masses_by_direction_mₑ": {"along a": 1.6, "along c": 1.6, "along b": 7.1}, "hole_density_of_states_mass_mₑ": 4.9, "effective_density_of_valence_states_at_300_K_per_cm3": 2.7e+20, "distance_to_the_next_valence_band_of_its_spin_eV": 0.3}, "ground_state": {"method": "r²SCAN", "program": "dft", "energy_above_hull_meV_per_atom": 40, "magnetic_order": "antiferromagnetic"}, "notes_on_the_results": {"notes": ["The gap of these bands, 0.46 eV, is well under HSE06's, 1.85, but HSE06 can overstate the gaps of such compounds, so either may be the nearer.", "The real crystal may be a metal, without these band edges.", "The magnetic cell is twice as large as the crystal's primitive cell. That folds the bands, so the next band can be the same one, brought from another wavevector.", "The remaining notes are on the crystal's structure and ground state.", "Without a U, the gap in r²SCAN of a compound with moments on an open d shell can be several times too narrow."]}, "run_times": {"this_property": ["r²SCAN single point with band energies, 7 runs (20 atoms, 192 k-points, spin-polarised): from 17 s (bands at 1 k-point) to 48 s (bands at 320 k-points) on 16 vCPUs (AMD EPYC), summing to 4.0 min.", "BoltzTraP2, band interpolation and Boltzmann transport (20 atoms, 14 bands, 584 irreducible k-points): 37 s on 4 vCPUs (AMD EPYC).", "Together these used 66 vCPU-minutes."]}}